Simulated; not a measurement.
{"formula": "VC10N2H8F3", "space_group": "I222", "property": "infrared spectrum", "method": {"name": "r²SCAN+rVV10, from the harmonic vibrations at Γ and the Born charges, with those charges from Berry phases, and with the electronic permittivity in HSE06", "program": "dft", "known_error": "In our tests of r²SCAN on 200 measured infrared and Raman lines of 41 crystals, half of the frequencies were within 1.6% and nine in ten within 7%, soft ones worst, but no intensity was compared with a measurement; none of those tests was on a magnet."}, "notes": ["In our tests HSE06's electronic permittivity was 5% below the measured one in MnO, and 7 to 25% below PBEsol+U's in four oxides.", "By symmetry, the optical modes are 15A, seen in Raman spectra alone; and 17B1 + 18B2 + 19B3, seen in both Raman and infrared spectra.", "Only a few kinds of bond are examined in naming a mode's motion, so it may also stretch others.", "The magnetic order has less symmetry than the atoms, and the modes are averaged over its domains, so any splitting that it causes is left out.", "The lines are at their harmonic, transverse frequencies. Stability away from Γ wasn't calculated. Intensities are areas, averaged over directions and for a mole of the formula as it's written. A relative one has the largest as 100, and is null where symmetry forbids the line. Brackets give the direction of the field that is absorbed. Only the main shares of the kinetic energy are given.", "Harmonic stretches of bonds to H lie several per cent above the real ones.", "The remaining notes are on the crystal's structure and ground state.", "Without a U, the gap in r²SCAN+rVV10 of a compound with moments on an open d shell can be several times too narrow.", "r²SCAN+rVV10 can choose the wrong magnetic order, or give one to a crystal that really has none."], "values": {"infrared_active_lines": 54, "strongest_line_cm-1": 544, "its_intensity_km_per_mol": 561, "total_intensity_km_per_mol": 2898, "highest_polar_longitudinal_frequency_cm-1": 3179, "lines": [{"frequency_cm-1": 77, "symmetry": "B3 (∥ a)", "relative_intensity": 1, "raman_active": true, "kinetic_energy": "C 52%, F 24%, V 20%"}, {"frequency_cm-1": 93, "symmetry": "A", "relative_intensity": null, "raman_active": true, "kinetic_energy": "C 79%, H 21%", "motion": "bends C₁₀H₈N₂ groups"}, {"frequency_cm-1": 102, "symmetry": "B1 (∥ c)", "relative_intensity": 0, "raman_active": true, "kinetic_energy": "C 80%, H 19%", "motion": "turns C₁₀H₈N₂ groups"}, {"frequency_cm-1": 106, "symmetry": "B2 (∥ b)", "relative_intensity": 2, "raman_active": true, "kinetic_energy": "C 58%, F 21%"}, {"frequency_cm-1": 126, "symmetry": "B3 (∥ a)", "relative_intensity": 4, "raman_active": true, "kinetic_energy": "F 37%, C 36%, N 20%"}, {"frequency_cm-1": 134, "symmetry": "B2 (∥ b)", "relative_intensity": 2, "raman_active": true, "kinetic_energy": "C 62%, N 20%", "motion": "turns C₁₀H₈N₂ groups"}, {"frequency_cm-1": 154, "symmetry": "B3 (∥ a)", "relative_intensity": 18, "raman_active": true, "kinetic_energy": "F 65%"}, {"frequency_cm-1": 180, "symmetry": "B1 (∥ c)", "relative_intensity": 0, "raman_active": true, "kinetic_energy": "F 100%"}, {"frequency_cm-1": 194, "symmetry": "B1 (∥ c)", "relative_intensity": 0, "raman_active": true, "kinetic_energy": "F 96%"}, {"frequency_cm-1": 204, "symmetry": "B2 (∥ b)", "relative_intensity": 3, "raman_active": true, "kinetic_energy": "F 53%, C 27%"}, {"frequency_cm-1": 214, "symmetry": "B3 (∥ a)", "relative_intensity": 0, "raman_active": true, "kinetic_energy": "F 62%, C 24%"}, {"frequency_cm-1": 228, "symmetry": "B1 (∥ c)", "relative_intensity": 8, "raman_active": true, "kinetic_energy": "F 63%, C 28%"}, {"frequency_cm-1": 242, "symmetry": "B3 (∥ a)", "relative_intensity": 4, "raman_active": true, "kinetic_energy": "C 42%, V 24%, N 19%", "motion": "bends C₁₀H₈N₂ groups"}, {"frequency_cm-1": 282, "symmetry": "B2 (∥ b)", "relative_intensity": 1, "raman_active": true, "kinetic_energy": "F 42%, C 25%, V 16%"}, {"frequency_cm-1": 310, "symmetry": "B2 (∥ b)", "relative_intensity": 0, "raman_active": true, "kinetic_energy": "C 56%, N 33%", "motion": "bends C₁₀H₈N₂ groups"}, {"frequency_cm-1": 331, "symmetry": "B1 (∥ c)", "relative_intensity": 20, "raman_active": true, "kinetic_energy": "V 74%, F 19%"}, {"frequency_cm-1": 380, "symmetry": "A", "relative_intensity": null, "raman_active": true, "kinetic_energy": "C 68%, N 25%", "motion": "bends C₁₀H₈N₂ groups"}, {"frequency_cm-1": 397, "symmetry": "B1 (∥ c)", "relative_intensity": 0, "raman_active": true, "kinetic_energy": "C 70%, H 30%", "motion": "bends C₁₀H₈N₂ groups"}, {"frequency_cm-1": 402, "symmetry": "B3 (∥ a)", "relative_intensity": 2, "raman_active": true, "kinetic_energy": "C 64%, N 22%", "motion": "bends C₁₀H₈N₂ groups"}, {"frequency_cm-1": 410, "symmetry": "A", "relative_intensity": null, "raman_active": true, "kinetic_energy": "C 72%, H 28%", "motion": "bends C₁₀H₈N₂ groups"}, {"frequency_cm-1": 520, "symmetry": "A", "relative_intensity": null, "raman_active": true, "kinetic_energy": "F 100%", "motion": "stretches V–F"}, {"frequency_cm-1": 524, "symmetry": "B3 (∥ a)", "relative_intensity": 14, "raman_active": true, "kinetic_energy": "C 61%, H 20%, N 19%", "motion": "bends C₁₀H₈N₂ groups"}, {"frequency_cm-1": 544, "symmetry": "B3 (∥ a)", "relative_intensity": 100, "raman_active": true, "kinetic_energy": "F 82%, V 18%", "motion": "stretches V–F"}, {"frequency_cm-1": 581, "symmetry": "B2 (∥ b)", "relative_intensity": 46, "raman_active": true, "kinetic_energy": "C 28%, F 26%, V 22%", "motion": "stretches V–F"}, {"frequency_cm-1": 595, "symmetry": "B2 (∥ b)", "relative_intensity": 70, "raman_active": true, "kinetic_energy": "C 30%, F 23%, V 22%", "motion": "stretches V–F"}, {"frequency_cm-1": 652, "symmetry": "B1 (∥ c)", "relative_intensity": 7, "raman_active": true, "kinetic_energy": "C 67%, N 27%", "motion": "bends C₁₀H₈N₂ groups"}, {"frequency_cm-1": 668, "symmetry": "B3 (∥ a)", "relative_intensity": 0, "raman_active": true, "kinetic_energy": "C 90%", "motion": "bends C₁₀H₈N₂ groups"}, {"frequency_cm-1": 693, "symmetry": "B2 (∥ b)", "relative_intensity": 5, "raman_active": true, "kinetic_energy": "C 84%", "motion": "bends C₁₀H₈N₂ groups"}, {"frequency_cm-1": 758, "symmetry": "B3 (∥ a)", "relative_intensity": 2, "raman_active": true, "kinetic_energy": "C 66%, N 19%", "motion": "bends C₁₀H₈N₂ groups"}, {"frequency_cm-1": 777, "symmetry": "B2 (∥ b)", "relative_intensity": 0, "raman_active": true, "kinetic_energy": "C 64%, H 20%, N 16%", "motion": "bends C₁₀H₈N₂ groups"}, {"frequency_cm-1": 792, "symmetry": "A", "relative_intensity": null, "raman_active": true, "kinetic_energy": "C 75%, N 16%"}, {"frequency_cm-1": 847, "symmetry": "B3 (∥ a)", "relative_intensity": 28, "raman_active": true, "kinetic_energy": "H 74%, C 21%", "motion": "bends C₁₀H₈N₂ groups"}, {"frequency_cm-1": 905, "symmetry": "B2 (∥ b)", "relative_intensity": 3, "raman_active": true, "kinetic_energy": "H 66%, C 33%", "motion": "bends C₁₀H₈N₂ groups"}, {"frequency_cm-1": 908, "symmetry": "A", "relative_intensity": null, "raman_active": true, "kinetic_energy": "H 79%, C 21%", "motion": "bends C₁₀H₈N₂ groups"}, {"frequency_cm-1": 921, "symmetry": "B1 (∥ c)", "relative_intensity": 1, "raman_active": true, "kinetic_energy": "H 80%, C 20%", "motion": "bends C₁₀H₈N₂ groups"}, {"frequency_cm-1": 1012, "symmetry": "B2 (∥ b)", "relative_intensity": 0, "raman_active": true, "kinetic_energy": "H 76%, C 24%", "motion": "bends C₁₀H₈N₂ groups"}, {"frequency_cm-1": 1014, "symmetry": "B3 (∥ a)", "relative_intensity": 0, "raman_active": true, "kinetic_energy": "H 79%, C 21%", "motion": "bends C₁₀H₈N₂ groups"}, {"frequency_cm-1": 1016, "symmetry": "B1 (∥ c)", "relative_intensity": 0, "raman_active": true, "kinetic_energy": "H 69%, C 31%", "motion": "bends C₁₀H₈N₂ groups"}, {"frequency_cm-1": 1030, "symmetry": "A", "relative_intensity": null, "raman_active": true, "kinetic_energy": "H 66%, C 31%", "motion": "bends C₁₀H₈N₂ groups"}, {"frequency_cm-1": 1030, "symmetry": "B1 (∥ c)", "relative_intensity": 2, "raman_active": true, "kinetic_energy": "C 61%, N 32%", "motion": "stretches C–C symmetrically"}, {"frequency_cm-1": 1042, "symmetry": "A", "relative_intensity": null, "raman_active": true, "kinetic_energy": "C 49%, N 39%"}, {"frequency_cm-1": 1065, "symmetry": "B1 (∥ c)", "relative_intensity": 0, "raman_active": true, "kinetic_energy": "C 83%", "motion": "bends C₁₀H₈N₂ groups"}, {"frequency_cm-1": 1101, "symmetry": "A", "relative_intensity": null, "raman_active": true, "kinetic_energy": "C 56%, H 37%"}, {"frequency_cm-1": 1103, "symmetry": "B1 (∥ c)", "relative_intensity": 4, "raman_active": true, "kinetic_energy": "H 50%, C 41%"}, {"frequency_cm-1": 1134, "symmetry": "B2 (∥ b)", "relative_intensity": 0, "raman_active": true, "kinetic_energy": "H 55%, C 36%"}, {"frequency_cm-1": 1136, "symmetry": "B3 (∥ a)", "relative_intensity": 0, "raman_active": true, "kinetic_energy": "H 65%, C 28%", "motion": "bends C₁₀H₈N₂ groups"}, {"frequency_cm-1": 1241, "symmetry": "B1 (∥ c)", "relative_intensity": 2, "raman_active": true, "kinetic_energy": "H 82%, C 18%", "motion": "bends C₁₀H₈N₂ groups"}, {"frequency_cm-1": 1253, "symmetry": "A", "relative_intensity": null, "raman_active": true, "kinetic_energy": "H 80%, C 20%", "motion": "bends C₁₀H₈N₂ groups"}, {"frequency_cm-1": 1297, "symmetry": "B2 (∥ b)", "relative_intensity": 0, "raman_active": true, "kinetic_energy": "C 67%, N 17%, H 16%"}, {"frequency_cm-1": 1312, "symmetry": "B3 (∥ a)", "relative_intensity": 0, "raman_active": true, "kinetic_energy": "C 65%, N 32%", "motion": "stretches C–N antisymmetrically"}, {"frequency_cm-1": 1324, "symmetry": "A", "relative_intensity": null, "raman_active": true, "kinetic_energy": "C 74%, H 26%", "motion": "stretches C–C"}, {"frequency_cm-1": 1361, "symmetry": "B2 (∥ b)", "relative_intensity": 0, "raman_active": true, "kinetic_energy": "H 67%, N 18%", "motion": "bends C₁₀H₈N₂ groups"}, {"frequency_cm-1": 1372, "symmetry": "B3 (∥ a)", "relative_intensity": 0, "raman_active": true, "kinetic_energy": "H 78%, C 18%", "motion": "bends C₁₀H₈N₂ groups"}, {"frequency_cm-1": 1445, "symmetry": "B2 (∥ b)", "relative_intensity": 27, "raman_active": true, "kinetic_energy": "C 55%, H 42%", "motion": "stretches C–C"}, {"frequency_cm-1": 1459, "symmetry": "B3 (∥ a)", "relative_intensity": 3, "raman_active": true, "kinetic_energy": "C 55%, H 37%", "motion": "stretches C–C"}, {"frequency_cm-1": 1516, "symmetry": "B1 (∥ c)", "relative_intensity": 13, "raman_active": true, "kinetic_energy": "H 48%, C 46%"}, {"frequency_cm-1": 1541, "symmetry": "A", "relative_intensity": null, "raman_active": true, "kinetic_energy": "C 55%, H 39%"}, {"frequency_cm-1": 1556, "symmetry": "B2 (∥ b)", "relative_intensity": 8, "raman_active": true, "kinetic_energy": "C 73%, N 17%"}, {"frequency_cm-1": 1584, "symmetry": "B3 (∥ a)", "relative_intensity": 0, "raman_active": true, "kinetic_energy": "C 82%", "motion": "stretches C–C"}, {"frequency_cm-1": 1636, "symmetry": "A", "relative_intensity": null, "raman_active": true, "kinetic_energy": "C 83%", "motion": "stretches C–C antisymmetrically"}, {"frequency_cm-1": 1638, "symmetry": "B1 (∥ c)", "relative_intensity": 26, "raman_active": true, "kinetic_energy": "C 84%", "motion": "stretches C–C antisymmetrically"}, {"frequency_cm-1": 3147, "symmetry": "B1 (∥ c)", "relative_intensity": 13, "raman_active": true, "kinetic_energy": "H 91%", "motion": "stretches C–H"}, {"frequency_cm-1": 3148, "symmetry": "B3 (∥ a)", "relative_intensity": 14, "raman_active": true, "kinetic_energy": "H 92%", "motion": "stretches C–H"}, {"frequency_cm-1": 3154, "symmetry": "B2 (∥ b)", "relative_intensity": 56, "raman_active": true, "kinetic_energy": "H 92%", "motion": "stretches C–H"}, {"frequency_cm-1": 3155, "symmetry": "A", "relative_intensity": null, "raman_active": true, "kinetic_energy": "H 91%", "motion": "stretches C–H"}, {"frequency_cm-1": 3176, "symmetry": "B2 (∥ b)", "relative_intensity": 3, "raman_active": true, "kinetic_energy": "H 92%", "motion": "stretches C–H"}, {"frequency_cm-1": 3178, "symmetry": "B3 (∥ a)", "relative_intensity": 0, "raman_active": true, "kinetic_energy": "H 92%", "motion": "stretches C–H"}, {"frequency_cm-1": 3179, "symmetry": "B1 (∥ c)", "relative_intensity": 0, "raman_active": true, "kinetic_energy": "H 91%", "motion": "stretches C–H"}, {"frequency_cm-1": 3181, "symmetry": "A", "relative_intensity": null, "raman_active": true, "kinetic_energy": "H 91%", "motion": "stretches C–H"}]}, "structure": {"cell": {"a": 3.846, "b": 10.69, "c": 11.283}, "sites": [["N", "4i", 0, 0, 0.1877], ["H", "8k", 0.1985, 0.1888, 0.4164], ["H", "8k", 0.1913, 0.1794, 0.1954], ["V", "2a", 0, 0, 0], ["C", "4i", 0, 0, 0.4348], ["C", "8k", 0.1066, 0.1008, 0.2487], ["C", "8k", 0.1069, 0.1054, 0.3712], ["F", "2b", 0.5, 0, 0], ["F", "4g", 0, 0.1743, 0]], "relaxed_in": "r²SCAN+rVV10", "starting_structure": "a measured one from the Crystallography Open Database"}, "ground_state": {"method": "r²SCAN+rVV10", "program": "dft", "energy_above_hull_meV_per_atom": 182, "magnetic_order": "antiferromagnetic"}, "notes_on_the_results": {"notes": ["The Born charges, as means over directions and each element's atoms, are −0.36 for N, 0.18 for H, 3.09 for V, 0.00 for C and −1.26 for F. A line's dipole needn't follow from the mean Born charges, since their principal values run from 1.98 to 3.78 for V, from −0.60 to 0.61 for C and from −2.79 to −0.46 for F."]}, "run_times": {"this_property": ["r²SCAN+rVV10 finite-difference Γ-point phonons with their ground state (48 atoms, 48 k-points, spin-polarised): 31 min on 16 vCPUs (AMD EPYC).", "r²SCAN+rVV10 single point with Berry-phase polarisation, 73 runs (48 atoms, 5×5×5 k-mesh, spin-polarised): 32 s to 2.1 min each on 16 vCPUs (AMD EPYC), summing to 1.8 h.", "HSE06 single point (48 atoms, 18 k-points, spin-polarised): 78 s on 16 vCPUs (AMD EPYC).", "HSE06 DFPT permittivity and Born charges with their ground state (48 atoms, 18 k-points, further k-points of its own for the field's response, spin-polarised): 5.9 min on 32 vCPUs (AMD EPYC).", "Together these used 40 vCPU-hours."]}}